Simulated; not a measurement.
{"formula": "Zn3BeS4", "space_group": "I-42m", "property": "barrier to an ion's migration", "of": {"ion": "S", "charge": -2, "mechanism": "vacancy", "path": "the easiest"}, "method": {"name": "r²SCAN in a supercell, on paths from nudged elastic bands in the learned potential PET-MAD", "program": "The DFT code, with UPET 0.3.1 and ASE 3.30 for the paths", "known_error": "For doubly charged ions in crystals without moments we have compared only four barriers with measurements, which plain r²SCAN missed by 0.1 to 0.3 eV, three of them too low."}, "notes": ["The barrier is the least energy, above the lowest form of one isolated vacancy, at which the hops that were found join into an endless path. The energy to make the vacancy, its binding to other defects, and zero-point motion are left out.", "The supercell has 64 atoms and repeats every 10.5 Å, with the crystal's lattice held. The vacancy is made by removing S²⁻, against a uniform background charge, so no polaron goes with it.", "The potential's own figures come from structures that the learned potential PET-MAD relaxed and DFT didn't. The potential was trained on r²SCAN, and has no notion of charge.", "Within one search, any second potential only recalculates the energies, with no atom moved, and its figures aren't given here.", "The search follows a limited number of forms and hops, and can miss a lower path.", "Fixed settings of the search for hops, unless a run says otherwise: BFGS relaxes the defect's forms to 0.015 eV/Å or for 150 steps, whichever comes first. Each hop is first relaxed halfway along, in up to 5 of the roomiest ways past the atoms in between. Only hops that may bear on a barrier, and a few more, get a band, by one of those ways. Another way gets one only if its middle lies below that band's top, so a lower way can be missed. A band starts with 5 to 9 images between its ends, and has springs of 1 eV/Å² and the improved tangent. FIRE moves it to 0.3 eV/Å or for 25 steps, and then, with its top image climbing and looser limits for the others, to 0.04 eV/Å or for 80 steps. A band that passes a resting place is split there. A top image that hasn't settled is then moved on its own, by BFGS. A hop is given up if its ends relax to other places, if over 0.12 eV/Å is left on its top image, or if an atom jumps over 2.2 Å between images. In a larger cell BFGS relaxes each form and saddle to 0.01 eV/Å or for 110 steps, with a saddle kept from moving along its unstable mode, or along its band if none is found. It counts as lost there if its fastest atom's distance to one of its 4 nearest neighbours changes by over 0.3 Å. Any band still running 120 minutes into the search is stopped, and so is any relaxation at 180 minutes.", "Fixed settings of the denser bands in PET-MAD: up to 12 hops that still have no saddle, and may decide the easiest path or the barrier that was asked for, get such bands from two starts, and keep the lower. Those have 7 to 35 images between their ends, whatever number the run has set, and springs of 5 eV/Å². FIRE moves them whole for up to 250 steps, and only then do their top images climb, by BFGS. They are given up 220 minutes into the search, and in this potential the search's other two limits on time are 180 minutes longer than usual.", "Fixed settings of DFT's correction of a hop: it takes up to 10 quasi-Newton steps, which start from the potential's force constants and move no atom over 0.2 Å. They end once the next is predicted to change the energy by under 0.02 eV, or 0.06 after the last that is allowed, and that change is added. A saddle whose first forces reach 0.15 eV/Å (rms) is also tested by a step off it, if any step is left.", "The remaining notes are on the crystal's structure and ground state.", "The gap in r²SCAN is typically 20 to 30% too narrow, by our tests."], "caution": "Some of these results are doubtful; see the notes after them.", "values": {"barrier_eV": 1.71, "path_crosses_the_crystal": "in the ab plane", "hops_calculated_in_DFT": [{"between": "two S sites", "length_Å": 3.47, "direction": "along ⟨110⟩", "saddle_above_the_lowest_form_eV": 1.38}, {"between": "two S sites", "length_Å": 3.82, "saddle_above_the_lowest_form_eV": 1.71}, {"between": "two S sites", "length_Å": 3.48, "direction": "along ⟨201⟩", "saddle_above_the_lowest_form_eV": 1.8}, {"between": "two S sites", "length_Å": 3.98, "direction": "along ⟨110⟩", "saddle_above_the_lowest_form_eV": 1.87}, {"between": "two S sites", "length_Å": 3.74, "direction": "in the ac plane", "saddle_above_the_lowest_form_eV": 2.2}, {"between": "two S sites", "length_Å": 3.73, "direction": "in the ab plane", "saddle_above_the_lowest_form_eV": 2.26}], "neighbours_of_the_moving_ion": {"at_the_limiting_saddle": "2 Zn at 2.19 to 2.42 Å, 1 more Zn at 2.64 Å and 1 Be at 2.78 Å", "nearest_other_atom_there": "Zn at 3.01 Å", "nearest_Zn_there_had_they_not_moved": "1.85 to 2.57 Å", "nearest_Zn_when_it_is_on_its_lattice_site": "3 at 2.33 Å"}, "by_the_learned_potential_alone": {"barrier_without_size_correction_eV": null, "energies_along_the_limiting_hop_without_size_correction_eV": [0.0, 1.57, 2.0, 2.35, 3.08, 2.61, 1.47, 0.69, 0.01], "limiting_hop_bows_by_Å": 0.5}}, "structure": {"cell": {"a": 5.262, "c": 10.485}, "sites": [["Zn", "2a", 0, 0, 0], ["Zn", "4d", 0, 0.5, 0.25], ["Be", "2b", 0, 0, 0.5], ["S", "8i", 0.2329, 0.2329, 0.382]], "relaxed_in": "r²SCAN", "starting_structure": "a calculated one from the Alexandria database"}, "ground_state": {"method": "r²SCAN", "program": "dft", "energy_above_hull_meV_per_atom": 12, "magnetic_order": "none"}, "notes_on_the_results": {"notes": ["The barrier isn't corrected for the strain between the defect and its periodic copies, which is often worth 0.1 eV. The potential's correction, from a cell of 320 atoms (19.7 Å), wasn't applied, since the potential misses r²SCAN's energy for a form or saddle here by over 0.2 eV. With the larger cell's energies, the potential's own barrier would go from 3.08 to 1.91 eV. No elastic band was run there, and its forms and saddles were only relaxed again, so one of them may have turned into another. By a sum over point charges, the charge's interaction with its copies makes the barrier too high by about 0.6 eV divided by the static permittivity, which wasn't calculated.", "On the potential's vacancy and saddle, r²SCAN found forces of 0.14 eV/Å (rms). Relaxing them in r²SCAN moved atoms by up to 1.10 Å. That took 7 steps for the vacancy and 1 step for the saddle.", "Of 8 candidate hops, the potential has a finished band for 7. With no correction for the cell's size, it has the limiting hop's top at 3.08 eV. The lowest hop that this calculation left to the potential is one of 5.26 Å along a, with its top at 4.92 eV. Those with no finished band include one of 5.25 Å along c, whose roughly relaxed middle lies at 5.23 eV.", "Joining hops into one network in all three directions takes 1.80 eV, by a calculation that rests partly on structures which only the potential relaxed.", "The potential's own barrier has no value, since the top of a hop that may decide the barrier changes from 3.08 to 1.91 eV between supercells of 64 and 320 atoms. Taken as they stand, its energies give 3.08 eV in this supercell. The potential's own barrier is rough, as any over 3 eV is, since a potential learns few cells that are so squeezed."]}, "run_times": {"this_property": ["The learned potential PET-MAD, relaxations and nudged elastic bands for a vacancy's hops, then single points of the smaller cell in PET-OMat (63 atoms, at least 7 paths, minima and saddles relaxed again with 319 atoms): 6.2 min on 16 vCPUs (AMD EPYC).", "The learned potential PET-MAD, finite-difference Hessian to precondition DFT's steps, 7 runs (63 atoms): 32 to 43 s each on 4 vCPUs (Intel Xeon), summing to 4.2 min.", "r²SCAN single point, 21 runs (63 atoms, 1 k-point, charged cell): 12 to 21 s each on 4 vCPUs (AMD EPYC), summing to 6.1 min.", "Together these used 2.3 vCPU-hours."]}}